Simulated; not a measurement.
{"formula": "Hf2TiSi2", "space_group": "P4/mbm", "property": "magnetic moments under pressure", "method": {"name": "r²SCAN, from cells of slightly less and more volume with the shape and atoms relaxed, at 0 K", "program": "dft", "known_error": "In our tests of r²SCAN on three strongly magnetic metals, the net moment's fall with pressure was within 12% of the measured one in two of them, but three times too small in YFe₂, and in 29 crystals whose d ln m/d ln V was 1 or more, another meta-GGA found no magnetic order in half, and typically differed by a factor of two in the rest."}, "notes": ["The values leave out spin–orbit coupling."], "caution": "The crystal's structure or ground state is in some doubt; see the notes after the results.", "values": {"log_moment_slope_with_log_volume": 2.64, "hydrostatic_bulk_modulus_GPa": 151}, "structure": {"cell": {"a": 6.801, "c": 3.711}, "sites": [["Hf", "4g", 0.1738, 0.6738, 0], ["Ti", "2b", 0, 0, 0.5], ["Si", "4h", 0.3738, 0.8738, 0.5]], "relaxed_in": "r²SCAN", "starting_structure": "a calculated one from the Alexandria database"}, "ground_state": {"method": "r²SCAN", "program": "dft", "energy_above_hull_meV_per_atom": 29, "magnetic_order": "antiferromagnetic"}, "notes_on_the_results": {"notes": ["With 2% less and more volume (steps of 0.02 in ln V), and the shape and atoms relaxed, in the same magnetic order, the pressure changes by +3.13 and −2.89 GPa, which is a bulk modulus of 151 GPa. Each 1% of volume changes a by 0.31% and c by 0.37%.", "The integral of the spin density's size, which is 0.25 μB per atom, changes by −5.34% when squeezed and by +5.21% when stretched, so d ln m/d ln V is 2.64.", "The remaining notes are on the crystal's structure and ground state.", "Only some starts reach its moments, and DFT often gives such a metal moments that the real one lacks, so this one's may not be real."]}, "run_times": {"this_property": ["r²SCAN relaxation in a fixed cell, 5 runs (20 atoms, 250 k-points, spin-polarised): from 47 s (1 step) to 67 s (2 steps) on 16 vCPUs (AMD EPYC), summing to 4.3 min."]}}